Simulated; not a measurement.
{"material": "amorphous SiO₂/largely crystalline HfO₂ with an oxide layer of 75% Pb and 25% Sr", "family": "dipole layers between amorphous silica and largely crystalline hafnia", "design": {"dopant": "Pb", "codopant": "Sr", "share": 25}, "added_cations_1e14_per_cm2": {"Pb": 5.44, "Sr": 1.81}, "method": "Learned potentials made this structure. NEP89 quenched the two films, and PET-MAD relaxed them, and then, with every mass set to 25 u, melted the middle of the stack at 5000 K, held it at 3200 K for 4.5 ps, cooled it to 1400 K in 9 ps and then to 100 K, and relaxed it. r²SCAN at 500 eV (PAW, Γ point, dipole correction) then relaxed it for up to 12 steps, towards 0.12 eV/Å. Atoms tagged 0 stayed where the potentials put them, and those tagged 2 moved as one body. The undoped stacks' and crystalline oxides' values were calculated beforehand in the DFT code, with the same PAW files. A threshold shift is the vacuum step of a blank, which is the same stack with a layer of HfO₂, less this stack's.", "check_against_measurements": "This method missed its check: for six elements, differences between mean shifts were 0.32 V off, where 0.25 was allowed and predicting no change gives 0.44. That supports a large change's direction, and not its size. The other quantities are unchecked. No measured shift was compared for Pb. Measured with Sr alone, in other stacks: the most negative of five caps of unknown dose (Kirsch et al., Applied Physics Letters, 2008), whose shifts were 0.25 to 0.6 V in size (Sivasubramani et al., VLSI Symposium 2007).", "limits": "There is no silicon channel, gate metal or fixed charge, and the layer was put at the interface by hand. The potentials have no explicit long-range electrostatics. PET-MAD's energies favour large dipoles more than r²SCAN's do, so it probably exaggerates differences between layers. The slab's free faces can set its gap. The melt's height is fixed by an assumed volume for each oxide, which the added thickness mostly repeats.", "note": "This is one small glass. Its step scatters from glass to glass by 0.6 to 1.2 V, depending on the layer, so only the mean of many is a prediction. A state's shares are as the DFT code divides it among the atoms, and another division would give other shares.", "zero_of_the_shifts": "The blank only adds HfO₂ to HfO₂, which should shift nothing, yet its vacuum step lies 0.26 ± 0.05 V from that of the stack with no layer, for an unknown cause. So the zero of these shifts is unsure by about that much, and those from the blank were mostly more negative than the measured ones.", "threshold_shift_of_all_cells_V": {"mean": -1.01, "standard_error": 0.082, "cells": 128, "mean_from_the_stack_with_no_layer": -0.745}, "r2SCAN": {"vacuum_step_hafnia_less_silica_eV": -0.541, "slab_gap_eV": 2.423, "highest_filled_state_shares": {"O": 0.72, "Si": 0.01, "Hf": 0.03, "Pb": 0.23, "Sr": 0.0}, "lowest_empty_state_shares": {"O": 0.32, "Si": 0.02, "Hf": 0.0, "Pb": 0.66, "Sr": 0.0}, "threshold_shift_V": -1.03, "largest_force_left_eV_per_angstrom": 0.069, "dopants": {"Pb": {"effective_coordination_number": 3.47, "oxygen_bond_angstrom": 2.352, "share_of_its_oxygens_on_Si": 0.63, "share_of_its_oxygens_on_Hf": 0.42}, "Sr": {"effective_coordination_number": 4.59, "oxygen_bond_angstrom": 2.524, "share_of_its_oxygens_on_Si": 0.38, "share_of_its_oxygens_on_Hf": 0.75}}, "Si_O_Si_bridges": 43, "oxygens_on_one_Si": 10, "O_O_bonds": 0}, "structure_from_the_learned_potentials": {"cell_angstrom": [10.5, 10.5, 30.0], "elements": "O Si Si O O Si Si O O Si O O O O O O Si Si O O O O O Si O O O O O Si O O Si Si Si O O O O O Si O Si O O Si O Si O O O O O O Si Si Si O Si O Si O O O O O Si Si Si O O O O O O O Hf O O Hf Hf O Hf O Hf O O Hf O O O Hf O O Hf O Hf O O Hf O O O O Hf O O O Hf Hf O O O Hf O Hf O Hf O O O Hf O Hf O Hf O O O Hf O O Hf O O Hf O Hf O O O Hf O O O Pb O Sr Pb Pb Sr Pb O O Pb Pb O O O O", "tags": "0111011010010010000011001111000001011000110100110100011000110100110110001221211212112121121222211112112222122112222121112112211212111221221121221111111111111111", "positions_angstrom": [[3.617, 1.126, 7.604], [6.43, 0.953, 14.019], [6.405, 1.354, 10.969], [7.4, 0.637, 9.94], [2.63, 7.328, 5.778], [7.079, 5.723, 11.946], [3.382, 1.049, 11.45], [6.095, 4.151, 6.015], [10.236, 6.855, 13.358], [1.507, 3.139, 6.4], [9.418, 0.23, 6.231], [1.996, 8.346, 10.199], [2.141, 4.634, 6.161], [0.182, 6.115, 6.223], [6.124, 2.858, 10.386], [10.441, 2.784, 6.068], [6.279, 2.517, 6.205], [1.749, 6.162, 6.554], [7.219, 9.412, 7.083], [8.988, 1.961, 8.154], [2.658, 10.177, 11.989], [5.464, 2.174, 14.439], [2.459, 2.173, 5.504], [8.832, 9.543, 7.184], [6.412, 4.555, 12.757], [7.584, 6.926, 13.003], [9.201, 7.849, 11.129], [4.377, 8.304, 11.319], [9.32, 8.074, 6.788], [2.61, 7.685, 8.873], [4.846, 8.746, 6.544], [6.202, 2.205, 7.804], [6.778, 5.261, 7.005], [8.987, 7.748, 12.757], [9.443, 6.507, 7.159], [9.841, 1.286, 10.675], [7.052, 1.256, 12.463], [1.699, 2.822, 7.995], [9.465, 6.393, 8.791], [7.808, 2.2, 5.753], [1.046, 6.317, 12.534], [6.043, 6.378, 10.874], [3.26, 8.761, 6.321], [0.507, 6.006, 10.966], [5.09, 1.649, 5.488], [9.194, 1.832, 6.53], [2.702, 1.545, 10.028], [2.804, 8.608, 11.581], [9.324, 9.931, 8.683], [8.442, 5.368, 11.063], [3.969, 6.852, 9.187], [2.619, 8.9, 7.799], [6.53, 4.688, 8.505], [2.131, 7.559, 12.621], [8.636, 0.947, 16.281], [3.077, 2.262, 8.631], [6.088, 8.315, 7.45], [6.265, 6.781, 6.96], [9.513, 6.41, 10.393], [3.047, 2.309, 12.402], [3.602, 1.123, 5.973], [4.926, 0.694, 11.133], [8.343, 5.433, 6.66], [1.749, 6.509, 8.161], [8.907, 9.117, 13.564], [1.613, 4.909, 13.012], [5.746, 3.326, 8.882], [8.955, 0.866, 9.411], [5.144, 7.468, 10.146], [5.972, 8.356, 9.083], [3.092, 10.142, 5.471], [4.138, 3.494, 8.731], [2.48, 2.839, 17.092], [0.216, 7.953, 22.506], [0.265, 9.704, 24.461], [9.317, 9.746, 20.678], [1.631, 9.702, 22.986], [1.375, 9.73, 20.867], [6.656, 8.068, 18.742], [6.88, 2.695, 23.004], [10.461, 8.055, 20.43], [5.468, 0.95, 22.516], [7.948, 2.688, 19.075], [4.13, 9.708, 20.465], [9.472, 4.446, 24.096], [9.143, 0.976, 18.892], [8.324, 9.7, 24.526], [10.303, 4.539, 20.407], [1.295, 8.092, 18.923], [7.991, 4.445, 22.718], [1.661, 6.201, 17.03], [6.88, 6.196, 23.004], [3.066, 9.7, 24.52], [8.326, 6.2, 24.526], [1.631, 2.701, 22.983], [6.65, 9.703, 20.817], [5.38, 8.03, 20.323], [3.878, 1.054, 18.738], [8.009, 2.274, 16.992], [6.883, 9.697, 23.0], [9.287, 6.348, 20.447], [1.359, 2.733, 20.885], [5.51, 2.696, 24.477], [5.464, 4.445, 22.518], [1.63, 6.202, 22.986], [2.746, 7.953, 22.702], [1.375, 0.992, 19.0], [7.994, 7.947, 22.713], [9.47, 7.948, 24.096], [5.33, 4.273, 20.331], [6.258, 6.138, 20.666], [5.466, 7.941, 22.517], [8.324, 2.695, 24.529], [9.472, 0.949, 24.095], [5.51, 6.194, 24.477], [2.57, 9.8, 19.06], [0.214, 4.451, 22.504], [5.206, 0.93, 20.384], [6.552, 0.94, 18.865], [8.833, 4.521, 18.816], [0.267, 2.702, 24.462], [2.584, 2.727, 19.202], [4.1, 2.64, 20.658], [4.213, 4.45, 24.098], [5.509, 9.698, 24.467], [2.343, 6.225, 18.909], [1.359, 6.192, 20.783], [2.748, 0.95, 22.7], [6.673, 2.693, 20.851], [4.213, 7.949, 24.098], [2.257, 9.709, 17.07], [1.079, 4.324, 18.861], [10.483, 1.001, 20.438], [2.744, 4.454, 22.702], [0.266, 6.2, 24.462], [7.953, 9.814, 19.094], [0.219, 0.955, 22.504], [4.214, 0.948, 24.097], [9.232, 8.185, 18.718], [9.34, 2.76, 20.63], [7.997, 0.948, 22.709], [8.076, 6.489, 18.622], [3.067, 2.701, 24.513], [3.067, 6.203, 24.517], [7.93, 1.08, 14.747], [2.035, 0.959, 15.808], [5.834, 10.031, 14.325], [7.092, 8.334, 15.402], [9.568, 0.703, 13.068], [4.468, 3.95, 13.639], [0.23, 8.22, 16.709], [0.698, 4.264, 16.606], [3.843, 7.532, 19.168], [10.21, 0.83, 15.908], [1.123, 3.338, 11.387], [5.418, 2.176, 17.079], [3.646, 4.68, 19.263], [8.097, 10.019, 16.906], [8.398, 6.678, 16.753], [6.214, 3.828, 18.579]]}, "structure_after_r2SCAN": {"cell_angstrom": [10.5, 10.5, 30.0], "elements": "O Si Si O O Si Si O O Si O O O O O O Si Si O O O O O Si O O O O O Si O O Si Si Si O O O O O Si O Si O O Si O Si O O O O O O Si Si Si O Si O Si O O O O O Si Si Si O O O O O O O Hf O O Hf Hf O Hf O Hf O O Hf O O O Hf O O Hf O Hf O O Hf O O O O Hf O O O Hf Hf O O O Hf O Hf O Hf O O O Hf O Hf O Hf O O O Hf O O Hf O O Hf O Hf O O O Hf O O O Pb O Sr Pb Pb Sr Pb O O Pb Pb O O O O", "tags": "0111011010010010000011001111000001011000110100110100011000110100110110001221211212112121121222211112112222122112222121112112211212111221221121221111111111111111", "positions_angstrom": [[3.617, 1.126, 7.604], [6.461, 1.068, 13.926], [6.412, 1.354, 10.925], [7.394, 0.636, 9.888], [2.63, 7.328, 5.778], [7.114, 5.775, 11.952], [3.4, 1.059, 11.437], [6.095, 4.151, 6.015], [10.245, 6.89, 13.336], [1.507, 3.139, 6.4], [9.418, 0.23, 6.231], [2.009, 8.365, 10.193], [2.141, 4.634, 6.161], [0.182, 6.115, 6.223], [6.121, 2.867, 10.378], [10.441, 2.784, 6.068], [6.279, 2.517, 6.205], [1.749, 6.162, 6.554], [7.219, 9.412, 7.083], [8.988, 1.961, 8.154], [2.669, 10.196, 11.986], [5.435, 2.25, 14.291], [2.459, 2.173, 5.504], [8.832, 9.543, 7.184], [6.483, 4.588, 12.765], [7.592, 7.007, 12.976], [9.232, 7.902, 11.125], [4.383, 8.316, 11.311], [9.32, 8.074, 6.788], [2.61, 7.685, 8.873], [4.846, 8.746, 6.544], [6.202, 2.205, 7.804], [6.778, 5.261, 7.005], [9.006, 7.812, 12.76], [9.443, 6.507, 7.159], [9.843, 1.304, 10.656], [7.097, 1.302, 12.385], [1.699, 2.822, 7.995], [9.465, 6.393, 8.791], [7.808, 2.2, 5.753], [1.05, 6.341, 12.522], [6.039, 6.376, 10.874], [3.26, 8.761, 6.321], [0.53, 6.045, 10.951], [5.09, 1.649, 5.488], [9.194, 1.832, 6.53], [2.704, 1.529, 10.012], [2.815, 8.628, 11.578], [9.324, 9.931, 8.683], [8.464, 5.419, 11.063], [3.969, 6.852, 9.187], [2.619, 8.9, 7.799], [6.53, 4.688, 8.505], [2.149, 7.569, 12.61], [8.698, 1.261, 16.16], [3.077, 2.262, 8.631], [6.088, 8.315, 7.45], [6.265, 6.781, 6.96], [9.533, 6.459, 10.396], [3.07, 2.344, 12.352], [3.602, 1.123, 5.973], [4.936, 0.692, 11.095], [8.343, 5.433, 6.66], [1.749, 6.509, 8.161], [8.969, 9.175, 13.59], [1.599, 4.926, 13.009], [5.746, 3.326, 8.882], [8.958, 0.866, 9.405], [5.146, 7.469, 10.149], [5.972, 8.356, 9.083], [3.092, 10.142, 5.471], [4.138, 3.494, 8.731], [2.552, 3.253, 16.918], [0.32, 8.369, 22.334], [0.369, 10.12, 24.289], [9.436, 10.148, 20.543], [1.735, 10.118, 22.814], [1.494, 10.154, 20.684], [6.776, 8.465, 18.572], [6.983, 3.112, 22.832], [10.608, 8.466, 20.263], [5.572, 1.367, 22.344], [8.063, 3.081, 18.918], [4.243, 10.104, 20.224], [9.575, 4.863, 23.924], [9.251, 1.36, 18.733], [8.427, 10.116, 24.354], [10.42, 4.922, 20.251], [1.446, 8.509, 18.739], [8.095, 4.862, 22.546], [1.782, 6.613, 16.833], [6.983, 6.613, 22.832], [3.17, 10.117, 24.348], [8.429, 6.616, 24.354], [1.734, 3.118, 22.811], [6.747, 10.114, 20.652], [5.493, 8.423, 20.147], [3.993, 1.504, 18.553], [8.143, 2.637, 16.827], [6.987, 10.114, 22.828], [9.427, 6.75, 20.307], [1.456, 3.164, 20.701], [5.613, 3.112, 24.304], [5.568, 4.861, 22.346], [1.733, 6.619, 22.814], [2.849, 8.369, 22.53], [1.475, 1.415, 18.811], [8.098, 8.364, 22.54], [9.573, 8.365, 23.924], [5.427, 4.677, 20.163], [6.406, 6.535, 20.478], [5.569, 8.358, 22.345], [8.428, 3.112, 24.357], [9.576, 1.365, 23.923], [5.614, 6.61, 24.305], [2.669, 10.248, 18.865], [0.318, 4.867, 22.332], [5.31, 1.343, 20.223], [6.651, 1.342, 18.7], [8.937, 4.908, 18.695], [0.371, 3.118, 24.29], [2.685, 3.167, 19.028], [4.197, 3.049, 20.494], [4.316, 4.866, 23.926], [5.613, 10.114, 24.295], [2.453, 6.627, 18.722], [1.49, 6.61, 20.606], [2.852, 1.366, 22.528], [6.772, 3.099, 20.676], [4.317, 8.365, 23.926], [2.395, 10.135, 16.878], [1.178, 4.754, 18.677], [10.592, 1.402, 20.273], [2.848, 4.87, 22.53], [0.369, 6.616, 24.29], [8.066, 10.202, 18.97], [0.323, 1.372, 22.332], [4.318, 1.365, 23.924], [9.359, 8.59, 18.59], [9.44, 3.146, 20.472], [8.1, 1.364, 22.537], [8.201, 6.878, 18.548], [3.171, 3.117, 24.341], [3.171, 6.619, 24.345], [7.947, 1.312, 14.649], [2.102, 1.386, 15.648], [5.908, 10.135, 14.236], [7.069, 8.546, 15.487], [9.61, 0.772, 13.06], [4.492, 4.044, 13.546], [0.309, 8.627, 16.545], [0.786, 4.698, 16.402], [4.012, 7.845, 18.988], [10.252, 1.061, 15.726], [1.145, 3.352, 11.379], [5.525, 2.562, 16.952], [3.75, 5.072, 19.081], [8.14, 10.364, 16.815], [8.557, 7.007, 16.68], [6.319, 4.222, 18.414]]}, "run_times": ["melt and quench of 2 cells with the learned potential PET-MAD, 64 runs (160 atoms): 2,044 to 4,398 s each on 4 vCPUs (AMD EPYC, Intel Xeon).", "r²SCAN relaxation, 128 runs (160 atoms): 132 to 1,260 s each on 16 vCPUs (AMD EPYC, Intel Xeon).", "HSE06 single point, 4 runs (160 atoms): 402 to 963 s each on 16 vCPUs (AMD EPYC, Intel Xeon)."]}